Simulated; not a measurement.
{"formula": "BiF5", "space_group": "C2/c", "property": "dielectric response", "method": {"name": "r²SCAN perturbation theory for the field, and r²SCAN+rVV10 finite displacements for the vibrations, at 0 K", "program": "dft", "known_error": "In our tests of r²SCAN on salts of Pb or Bi, without spin–orbit coupling, the static permittivity was typically 17% from the measured one and up to 68% (12 crystals), and no electronic permittivity under 10 was compared with a measurement."}, "notes": ["The indices and the reflectance, at normal incidence, hold well below the gap and above the vibrations, and the polarisability is by Clausius and Mossotti's relation. A single permittivity is a mean over directions, and the single index and the reflectance follow from the mean electronic permittivity. The principal indices are listed lowest first, and the birefringence is their spread.", "Tensors have x along a and y in the plane of a and b, and a Born tensor is that of the atom at its site's listed position, with a row for each direction of the field. An element's sites are numbered in the structure's order.", "The listed frequencies are harmonic, at Γ and transverse, with each degenerate set given once. Stability away from Γ wasn't calculated.", "The remaining notes are on the crystal's structure and ground state.", "The gap of a halide in r²SCAN+rVV10 is typically 25 to 35% too narrow, by our tests."], "caution": "The crystal's structure or ground state is in some doubt; see the notes after the results.", "structure": {"cell": {"a": 9.681, "b": 4.891, "c": 7.96, "beta": 115.15}, "sites": [["Bi", "4a", 0, 0, 0], ["F", "4e", 0, 0.1624, 0.25], ["F", "8f", 0.0952, 0.3296, 0.9542], ["F", "8f", 0.2025, 0.1582, 0.6457]], "relaxed_in": "r²SCAN+rVV10", "starting_structure": "a calculated one from the Materials Project"}, "values": {"static_permittivity": 6.75, "electronic_permittivity": 2.55, "ionic_permittivity": 4.2, "refractive_index": 1.6, "principal_refractive_indices": [1.578, 1.604, 1.612], "birefringence": 0.034, "reflectance_below_the_gap": 0.053, "electronic_polarisability_Å3_per_formula_unit": 6.95, "static_permittivity_tensor": [[5.24, 0, -2.81], [0, 4.46, 0], [-2.81, 0, 10.6]], "electronic_permittivity_tensor": [[2.59, 0, -0.01], [0, 2.49, 0], [-0.01, 0, 2.59]], "born_charges_e": [{"site": "Bi", "mean": 4.16, "tensor": [[3.97, -0.14, -0.47], [0.03, 3.69, 0.25], [-0.48, 0.5, 4.83]]}, {"site": "F1", "mean": -1.26, "tensor": [[-0.94, 0, 0.77], [0, -0.66, 0], [0.74, 0, -2.16]]}, {"site": "F2", "mean": -0.72, "tensor": [[-0.65, -0.17, 0.04], [-0.17, -0.87, 0.02], [0.04, 0.02, -0.62]]}, {"site": "F3", "mean": -0.74, "tensor": [[-0.86, -0.12, -0.19], [-0.11, -0.64, -0.07], [-0.17, -0.08, -0.71]]}], "infrared_active_frequencies_cm-1": [43, 54, 97, 107, 113, 119, 164, 171, 185, 193, 203, 232, 310, 407, 598, 601, 602, 612], "permittivity_that_each_adds": [0.09, 0.05, 0.06, 0.67, 0.01, 1.94, 0.07, 0.34, 0.0, 0.04, 0.29, 0.0, 0.1, 0.39, 0.03, 0.05, 0.06, 0.01], "other_optical_frequencies_cm-1": [74, 101, 124, 153, 154, 157, 218, 246, 256, 296, 472, 554, 557, 579, 580], "highest_polar_longitudinal_frequency_cm-1": 630}, "measured": ["Measured on BiF5 (I4/m): highest zone-centre phonon 618 cm⁻¹ (powder, 293 K, infrared spectroscopy)."], "ground_state": {"method": "r²SCAN+rVV10", "program": "dft", "energy_above_hull_meV_per_atom": 7, "magnetic_order": "none"}, "notes_on_the_results": {"notes": ["Of the 4.20 that the ions add to the mean permittivity, 1.94 comes from the vibration at 119 cm⁻¹ (kinetic energy 80% F and 20% Bi), 0.67 from that at 107 cm⁻¹ (94% F) and 0.39 from that at 407 cm⁻¹ (96% F). The polar vibrations' mean frequency, weighted by what each adds and taken over inverse squares, is 129 cm⁻¹. That leaves out those under 54 cm⁻¹, which together add only 0.09.", "The lowest optical vibration's kinetic energy is 68% Bi and 32% F, and the highest one's 85% F and 15% Bi.", "The structure's symmetry forbids piezoelectricity.", "The remaining notes are on the crystal's structure and ground state.", "The crystal's relaxation moved far from the starting structure.", "The crystal lies 7 meV per atom above another structure of this formula, a measured one (COD 1537392) in space group I4/m."]}, "run_times": {"this_property": ["r²SCAN+rVV10 finite-difference Γ-point phonons with their ground state (12 atoms, 100 k-points): 1.8 min on 16 vCPUs (Intel Xeon).", "r²SCAN DFPT permittivity and Born charges with their ground state (12 atoms, 100 k-points, further k-points of its own for the field's response): 18 s on 16 vCPUs (AMD EPYC).", "Together these used 34 vCPU-minutes."]}}